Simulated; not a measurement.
{"formula": "CuAlBr2Cl2", "space_group": "C2", "property": "effective masses", "method": {"name": "r²SCAN+rVV10 without spin–orbit coupling or phonons, as the bare bands' conductivity masses, averaged over each edge's carriers at 300 K", "program": "The DFT code and BoltzTraP2 26.3.1", "known_error": "We have no test on bands as narrow as its holes', whose masses depend strongly on the functional, and whose real carriers often hop as small polarons, while in our tests the electrons' masses of 12 semiconductors were 8% off HSE06's."}, "notes": ["A carrier's mass is the harmonic mean over directions.", "The distance to the next band is the least at one k-point, among the states within 0.1 eV of the edge.", "Values are capped at 50 mₑ. A heavier mass is only rough, and the interpolation's noise can make it far too light.", "Coordinates of k are in the reciprocal axes of the conventional cell.", "The remaining notes are on the crystal's structure and ground state.", "r²SCAN binds monovalent Cu in halides too weakly against divalent Cu and the metal, by 0.3 to 0.5 eV for each Cu atom in our tests against measurement. So it makes the real CuCl, CuBr and CuI unstable, and halides with less Cu too stable.", "r²SCAN+rVV10 puts Cu's and Ag's filled d levels too high, so such a compound's gap is typically 1 to 2 eV too narrow, and can close."], "caution": "Some of these results are doubtful; see the notes after them.", "values": {"electron_mass_mₑ": 0.39, "electron_masses_by_direction_mₑ": {"at 16° from the normal to the ab plane": 0.37, "along b": 0.38, "at 16° from a": 0.41}, "electron_density_of_states_mass_mₑ": 0.38, "effective_density_of_conduction_states_at_300_K_per_cm3": 5.9e+18, "conduction_bottom_at": "Γ", "distance_to_the_next_conduction_band_eV": 1.19, "hole_mass_mₑ": 10, "hole_masses_by_direction_mₑ": {"at 4° from a": 4.3, "at 4° from the normal to the ab plane": 20, "along b": "over 50"}, "hole_density_of_states_mass_mₑ": 12, "effective_density_of_valence_states_at_300_K_per_cm3": 1e+21, "valence_top_at": "zone-boundary point k = (0, 0, 0.5)", "distance_to_the_next_valence_band_eV": 0.0}, "structure": {"cell": {"a": 7.816, "b": 10.26, "c": 5.465, "beta": 135.25}, "sites": [["Cu", "2a", 0, 0, 0], ["Al", "2b", 0, 0.7598, 0.5], ["Br", "4c", 0.2396, 0.6325, 0.9956], ["Cl", "4c", 0.2314, 0.8779, 0.5055]], "relaxed_in": "r²SCAN+rVV10", "starting_structure": "a calculated one from the Open Quantum Materials Database"}, "ground_state": {"method": "r²SCAN+rVV10", "program": "dft", "energy_above_hull_meV_per_atom": 26, "magnetic_order": "none"}, "notes_on_the_results": {"notes": ["Holes, whose edge lies at the zone-boundary point k = (0, 0, 0.5): 4.35 mₑ at 4° from a, 19.8 at 4° from the normal to the ab plane and 57 along b, with a harmonic mean of 10.1. Their density-of-states mass, with all bands and valleys, is 11.6 mₑ. At the edge's own wavevector, the next band lies 0.13 eV lower. Among the states within 0.1 eV of the edge, that vertical distance falls to zero.", "HSE06 puts the valence top at zone-boundary point k = (1, 0, −0.5), so the holes' masses may differ from these."]}, "run_times": {"this_property": ["r²SCAN+rVV10 single point with band energies (6 atoms, 60 k-points, bands at 103 k-points): 21 s on 4 vCPUs (Intel Xeon).", "r²SCAN+rVV10 single point with band energies, 4 runs (6 atoms, 60 k-points): from 9 s (bands at 163 k-points) to 20 s (bands at 320 k-points) on 16 vCPUs (Intel Xeon), summing to 55 s.", "BoltzTraP2, band interpolation and Boltzmann transport (6 atoms, 5 bands, 522 irreducible k-points): 8 s on 4 vCPUs (AMD EPYC).", "Together these used 17 vCPU-minutes."]}}